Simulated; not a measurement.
{"formula": "BaLaMnSnO6", "space_group": "Cm", "property": "effective masses", "method": {"name": "r²SCAN+U without spin–orbit coupling or phonons, as the bare bands' conductivity masses, averaged over each edge's carriers at 300 K", "program": "The DFT code and BoltzTraP2 26.3.1", "known_error": "We have no test on magnets, whose masses depend strongly on the functional and the U."}, "notes": ["A carrier's mass is the harmonic mean over directions.", "The distance to the next band is the least at one k-point, among the states within 0.1 eV of the edge.", "A density-of-states mass is that of one band with both spins which would hold as many carriers.", "The moments are held in their order, which a real crystal may have lost at 300 K. Another order, even of nearly the same energy, can halve or double a heavy mass.", "These masses can depend strongly on the U, and with the same U two codes differed by a quarter in one of our tests. Real carriers in such a crystal may hop as small polarons, which are left out.", "Coordinates of k are in the reciprocal axes of the conventional cell.", "The remaining notes are on the crystal's structure and ground state.", "In our tests on oxides, the gap in r²SCAN with a U missed measured ones by 0.5 eV on average, and was about as often too wide as too narrow.", "r²SCAN+U can choose the wrong magnetic order, or give one to a crystal that really has none."], "caution": "Some of these results are doubtful; see the notes after them.", "values": {"electron_mass_mₑ": 1.2, "electron_masses_by_direction_mₑ": {"at 6° from the normal to the bc plane": 0.92, "along b": 1.1, "at 6° from c": 1.7}, "electron_density_of_states_mass_mₑ": 1.1, "effective_density_of_conduction_states_at_300_K_per_cm3": 3.1e+19, "conduction_bottom_at": "near k = (1, 0.48, −0.5)", "distance_to_the_next_conduction_band_of_its_spin_eV": 2.82, "distance_to_the_conduction_bottom_of_the_other_spin_eV": 1.78, "hole_mass_mₑ": 1.1, "hole_masses_by_direction_mₑ": {"at 7° from the normal to the bc plane": 0.55, "at 7° from c": 1.9, "along b": 2.4}, "hole_density_of_states_mass_mₑ": 0.84, "effective_density_of_valence_states_at_300_K_per_cm3": 1.9e+19, "valence_top_at": "Γ", "distance_to_the_next_valence_band_of_its_spin_eV": 1.24, "distance_to_the_valence_top_of_the_other_spin_eV": 1.21}, "structure": {"cell": {"a": 10.02, "b": 5.616, "c": 5.641, "beta": 122.98}, "sites": [["Ba", "2a", 0, 0, 0], ["La", "2a", 0.495, 0, 0.4756], ["Mn", "2a", 0.7513, 0, 0.2525], ["Sn", "2a", 0.2482, 0, 0.7442], ["O", "2a", 0.0096, 0, 0.5492], ["O", "2a", 0.4839, 0, 0.89], ["O", "4b", 0.2105, 0.2702, 0.4616], ["O", "4b", 0.2858, 0.244, 0.0557]], "relaxed_in": "r²SCAN+U (U = 1.7 eV on Mn)", "starting_structure": "a calculated one from the Alexandria database"}, "ground_state": {"method": "r²SCAN+U", "program": "dft", "energy_above_hull_meV_per_atom": 61, "magnetic_order": "ferromagnetic"}, "notes_on_the_results": {"notes": ["The gap of these bands, 0.87 eV, is well under HSE06's, 2.11, but HSE06 can overstate the gaps of such compounds, so either may be the nearer.", "The remaining notes are on the crystal's structure and ground state.", "The gap depends on the magnetic order: on the k-points of the final runs in r²SCAN+U, an order with opposed spins at +3.3 meV per Mn has a gap about 0.4 eV wider than the given order's."]}, "run_times": {"this_property": ["r²SCAN+U single point with band energies, 5 runs (10 atoms, 384 k-points, spin-polarised): from 20 s (bands at 112 k-points) to 51 s (bands at 320 k-points) on 16 vCPUs (AMD EPYC), summing to 3.2 min.", "BoltzTraP2, band interpolation and Boltzmann transport (10 atoms, 2 bands, 626 irreducible k-points): 6 s on 4 vCPUs (Intel Xeon).", "Together these used 52 vCPU-minutes."]}}